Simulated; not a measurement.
{"formula": "C20H18S2", "space_group": "Cmc2_1", "property": "band gap", "method": {"name": "HSE06, without phonons or spin–orbit coupling, but for the values that name the coupling", "program": "dft", "known_error": "In our tests on crystals of molecules or rare-gas atoms, HSE06's gap was 2 to 4.6 eV narrower than our G₀W₀'s and 3.8 narrower than one measured band gap, though 0.3 above one edge of absorption."}, "notes": ["Coordinates of k are in the reciprocal axes of the conventional cell."], "values": {"band_gap_eV": 4.18, "gap_type": "indirect, but nearly direct", "valence_top_at": "zone-boundary point k = (1, 0, 0)", "conduction_bottom_at": "Γ", "least_direct_gap_eV": 4.2, "least_direct_gap_at": "Γ", "band_gap_with_spin_orbit_eV": 4.18}, "structure": {"cell": {"a": 31.574, "b": 7.394, "c": 6.751}, "sites": [["C", "4a", 0, 0.1332, 0], ["C", "4a", 0, 0.3296, 0.3521], ["C", "8b", 0.038, 0.281, 0.2634], ["C", "8b", 0.0383, 0.1822, 0.0874], ["C", "8b", 0.0796, 0.1356, 0.9894], ["C", "8b", 0.1368, 0.252, 0.6945], ["C", "8b", 0.1509, 0.3692, 0.5449], ["C", "8b", 0.1646, 0.1228, 0.7716], ["C", "8b", 0.1923, 0.359, 0.4763], ["C", "8b", 0.206, 0.1143, 0.7011], ["C", "8b", 0.2202, 0.2324, 0.5556], ["H", "4a", 0, 0.0578, 0.862], ["H", "4a", 0, 0.4055, 0.4897], ["H", "8b", 0.0678, 0.3209, 0.3307], ["H", "8b", 0.0803, -0.0058, 0.943], ["H", "8b", 0.1063, 0.1622, 0.0883], ["H", "8b", 0.1294, 0.4697, 0.4843], ["H", "8b", 0.1546, 0.0287, 0.8854], ["H", "8b", 0.2024, 0.4513, 0.3606], ["H", "8b", 0.2271, 0.0125, 0.7612], ["H", "8b", 0.2527, 0.2255, 0.5037], ["S", "8b", 0.0842, 0.2813, 0.773]], "relaxed_in": "r²SCAN+rVV10", "starting_structure": "a measured one from the Crystallography Open Database"}, "ground_state": {"method": "r²SCAN+rVV10", "program": "dft", "energy_above_hull_meV_per_atom": 143, "band_gap_eV": 3.41, "magnetic_order": "none"}, "notes_on_the_results": {"notes": ["At their nearest, the two edges' k-points lie 0.20 Å⁻¹ apart.", "Spin–orbit coupling doesn't change the gap in r²SCAN on this structure, and so is taken not to change HSE06's.", "The remaining notes are on the crystal's structure and ground state.", "Its volume ends 5% smaller than in the measured structure from which it began. The calculation leaves out thermal and zero-point expansion."]}, "run_times": {"this_property": ["HSE06 single point with band energies (80 atoms, 9 k-points, bands at 6 k-points): 72 s on 16 vCPUs (Intel Xeon).", "r²SCAN single point, 2 runs (80 atoms): 15 s (12 k-points) and 43 s (60 k-points) on 16 vCPUs.", "r²SCAN single point with band energies, 2 runs (80 atoms, 12 k-points): 30 s (bands at 28 k-points) and 54 s (bands at 21 k-points) on 16 vCPUs.", "r²SCAN+SOC single point with band energies (80 atoms, 12 k-points, with a search for the band edges over many further k-points): 3.8 min on 16 vCPUs (Intel Xeon).", "Together these used 2.0 vCPU-hours.", "Of these, the runs added for a study of the band edges with spin–orbit coupling (methods run: r²SCAN, r²SCAN+SOC) used 98 vCPU-minutes.", "A calculation may also rest on runs that weren't added for it."]}}